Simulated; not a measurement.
{"formula": "InBr3", "space_group": "C2/m", "property": "Seebeck coefficient against doping and temperature", "of": {"carriers": "electrons"}, "method": {"name": "Boltzmann equation at a constant relaxation time, on r²SCAN's bands with spin–orbit coupling and without rVV10", "program": "The DFT code and BoltzTraP2 26.3.1", "known_error": "In our only tests with gaps over 1 eV in r²SCAN, on three oxides and TiCoSb, whose gaps reach 2.2 eV, it fell short of all 14 measured coefficients, typically by a third."}, "notes": ["BoltzTraP2 interpolated the bands from 233 k-points that symmetry leaves distinct, and misses further points near the edges by about 2 meV.", "Each mass is that of one parabolic band with as many electrons and the same conductivity or Seebeck coefficient.", "The values without an axis are for grains of all orientations side by side. In so low a symmetry the axes are the conductivity's principal ones, which are found anew at each doping and temperature.", "While one sign of carrier conducts, the coefficient depends on how the relaxation time changes with energy, and not on its length. The second set of values has scattering in proportion to the density of states, which in doped crystals missed measurements by more, nearly always falling short, and sometimes had the wrong sign.", "The highest power factor is sought among the dopings of 10¹⁷ to 10²¹ per cm³ that give the coefficient the carriers' own sign, and leave the Fermi level within 0.5 eV of the gap.", "Doping only moves the Fermi level in the static crystal's bands, which is crude at 10²¹ per cm³. Phonon drag and polarons are left out, and whether the crystal can be so doped or so heated isn't calculated.", "The remaining notes are on the crystal's structure and ground state.", "The gap of a halide in r²SCAN+rVV10 is typically 25 to 35% too narrow, by our tests."], "values": {"net_doping_per_cm3": [1e+18, 1e+19, 1e+20, 1e+21], "seebeck_coefficient_microvolt_per_K": {"300 K": [-445, -266, -152, -57], "600 K": [-623, -427, -248, -97], "900 K": [-695, -497, -304, -128]}, "seebeck_coefficient_with_scattering_by_density_of_states_microvolt_per_K": {"300 K": [-328, -141, -4, -15], "600 K": [-470, -274, -99, -25], "900 K": [-558, -361, -173, -44]}, "seebeck_coefficient_by_axis_microvolt_per_K": {"best conducting": {"300 K": [-453, -275, -163, -67], "600 K": [-641, -446, -266, -115], "900 K": [-713, -515, -322, -144]}, "second": {"300 K": [-451, -273, -157, -48], "600 K": [-622, -426, -244, -80], "900 K": [-684, -486, -292, -109]}, "third": {"300 K": [-427, -246, -128, -46], "600 K": [-592, -397, -220, -80], "900 K": [-671, -473, -282, -117]}}, "conductivity_over_relaxation_time_1e18_per_ohm_m_s": {"300 K": [0.054, 0.51, 3.8, 24], "600 K": [0.033, 0.32, 2.9, 21], "900 K": [0.024, 0.24, 2.3, 17]}, "conductivity_over_relaxation_time_by_axis_1e18_per_ohm_m_s": {"best conducting": {"300 K": [0.061, 0.58, 4.6, 34], "600 K": [0.041, 0.41, 3.8, 31], "900 K": [0.033, 0.33, 3.2, 27]}, "second": {"300 K": [0.053, 0.51, 4.0, 25], "600 K": [0.033, 0.33, 3.0, 20], "900 K": [0.024, 0.23, 2.2, 16]}, "third": {"300 K": [0.047, 0.43, 2.9, 13], "600 K": [0.023, 0.23, 1.9, 11], "900 K": [0.015, 0.15, 1.4, 9.1]}}, "fermi_level_above_the_conduction_band_bottom_eV": {"300 K": [-0.06, 0.01, 0.09, 0.23], "600 K": [-0.21, -0.1, 0.03, 0.21], "900 K": [-0.41, -0.23, -0.05, 0.17]}, "conductivity_mass_in_electron_masses": {"300 K": [0.52, 0.56, 0.74, 1.2], "600 K": [0.86, 0.87, 0.96, 1.4], "900 K": [1.2, 1.2, 1.2, 1.6]}, "seebeck_mass_in_electron_masses": {"300 K": [0.69, 0.78, 1.3, 1.9], "600 K": [1.4, 1.4, 1.6, 1.7], "900 K": [1.6, 1.6, 1.6, 1.6]}, "highest_power_factor_over_relaxation_time_1e10_W_per_m_K2_s": {"300 K": 10, "600 K": 24, "900 K": 32}, "doping_at_that_power_factor_per_cm3": {"300 K": 3e+20, "600 K": 4e+20, "900 K": 5e+20}, "seebeck_coefficient_at_that_power_factor_microvolt_per_K": {"300 K": -108, "600 K": -153, "900 K": -173}, "gap_of_these_bands_eV": 3.01}, "structure": {"cell": {"a": 6.729, "b": 11.648, "c": 6.683, "beta": 109.16}, "sites": [["In", "4g", 0, 0.1665, 0], ["Br", "4i", 0.2321, 0, 0.2477], ["Br", "8j", 0.2474, 0.173, 0.7556]], "relaxed_in": "r²SCAN+rVV10", "starting_structure": "a measured one from the Crystallography Open Database"}, "ground_state": {"method": "r²SCAN+rVV10", "program": "dft", "energy_above_hull_meV_per_atom": 0, "magnetic_order": "none"}, "notes_on_the_results": {"notes": ["The bands have a gap of 3.01 eV, against a gap of 3.05 eV without spin–orbit coupling.", "Within 0.3 eV of their bottom, the conduction bands have minima at Γ (one valley), at the zone-boundary point k = (0.5, 0.5, −0.5) (2 valleys, 0.08 eV higher) and at the zone-boundary point k = (0, 1, 0) (one valley, 0.20 eV higher). Here k is in the reciprocal axes of the conventional cell. Valleys with a barrier of under 15 meV between them count as one."]}, "run_times": {"this_property": ["r²SCAN single point, 2 runs (8 atoms): 8 s (36 k-points) and 14 s (180 k-points) on 4 vCPUs (AMD EPYC).", "r²SCAN single point with band energies, 2 runs (8 atoms, 36 k-points): 8 s (bands at 10 k-points) and 13 s (bands at 68 k-points) on 4 vCPUs (AMD EPYC).", "r²SCAN+SOC single point with band energies, 3 runs (8 atoms, 36 k-points): from 5 s (bands at 12 k-points) to 28 s (bands at 198 k-points) on 16 vCPUs (AMD EPYC), summing to 44 s.", "BoltzTraP2, band interpolation and Boltzmann transport (8 atoms, 11 bands, 233 irreducible k-points): 8 s on 4 vCPUs (AMD EPYC).", "BoltzTraP2, band interpolation and search for valleys (8 atoms, 11 bands, 233 irreducible k-points): 4 s on 4 vCPUs (AMD EPYC).", "Together these used 15 vCPU-minutes."]}}